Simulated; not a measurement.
{"title": "In (adatom) + Si (top layer) → In (top layer) + Si (adatom), on Si(001)-2×1, strained by −3.0% in its plane, with its path", "sort": "an adatom's exchange into the top layer", "process": "epitaxy on Si from the vapour, or its doping, pretreatment or contamination", "equation": "In (adatom) + Si (top layer) → In (top layer) + Si (adatom)", "surface": "Si(001)-2×1, strained by −3.0% in its plane: rows of dimers, eight to a cell. It is clean. Before the step it holds one adatom, in the lowest place that was found outside the top layer. The displaced atom ends wherever the lowest path that was found leaves it, which needn't be its own lowest place.", "series": [{"series": "an adatom's exchange into the top layer, as the dopant changes (crystal: Si; face: (001)-2×1; cover: none; strain: strained by −3.0% in its plane)", "what_changes": "the dopant", "here": "In"}, {"series": "an adatom's exchange into the top layer, as the strain changes (dopant: In; crystal: Si; face: (001)-2×1; cover: none)", "what_changes": "the strain", "here": "strained by −3.0% in its plane"}], "method": {"slab": "The slab has 7 atomic layers, and was built, before its strain, at the bulk's r²SCAN+rVV10 lattice constants. Its lowest two layers are held, as is the underside's ending of H. The top's reconstruction and cover were chosen, and weren't tested against others. For this record DFT relaxed all but the 64 held atoms of the slab's 145 (InSi₁₁₂H₃₂), in a periodic cell of 14.91 by 14.91 Å at 90° (2.22 nm²) that is 25 Å high.", "dft": "Plane-wave PAW DFT in our DFT code, with a cutoff of 510 eV (around which the plane waves fade out), the single k-point (0.25, 0.25), Gaussian smearing of 0.02 eV and a dipole correction. Structures were converged on r²SCAN+rVV10's own forces, to 0.03 eV/Å unless a doubt says otherwise, by our optimiser, in which a learned potential only chooses the next point. Each energy is then a single point with a search for lower electronic states, magnetic ones included. The values in HSE06-D3(BJ), rev-vdW-DF2 and RPBE are such single points on r²SCAN+rVV10's structures, and not those methods' own minima or saddles. RPBE has no dispersion term, so can put a state that dispersion binds, as it does a large adsorbed molecule, far too high.", "search": "Paths were searched with the potential PET-MAD (PET-MAD-S 1.6, learned from r²SCAN without spin), with D3(BJ) added. It relaxed 30 chains of images to 6 given ends, and found 26 paths, repeats included. 6 of the lowest paths were then tried in DFT. The record gives one that runs downhill from the gas if there is one, and otherwise the lowest, preferring those without side reactions. Each saddle has a negative curvature in DFT, and was followed down on both sides. A lower path, or another reaction altogether, may exist.", "zero_point_terms": "They are harmonic, from the vibrations of 6 atoms at and around the reacting bonds, with all the others held. Each is for r²SCAN+rVV10's own states, and needn't suit a method whose value is between others. ", "warnings": "The optimiser's points go through the program's interface for dynamics, which can warn of a trajectory's energy whenever the search jumps to an unrelated structure. A real change of electronic state at a given structure shows against its single point, and is then listed as a doubt."}, "known_errors": ["This sort of step hasn't been checked against measurements. Where 17 of our saddles' energies from the gas were set against experiments, mostly for small molecules on silicon and metals, r²SCAN+rVV10 was off by 0.38 eV on average (70% of their mean size), and too low in 16. On the same structures the error was 0.30 eV (55%) in rev-vdW-DF2, 0.28 eV (51%) in RPBE.", "In 94 random steps of this kind, a second search with two to four times the tries found a path more than 0.1 eV lower, or one with no barrier, in 6, where barriers averaged 1.0 eV. Six slower ones hadn't ended, and neither search can find a mechanism that wasn't among its routes.", "On our structures, mostly of non-metals, VASP's single points repeated 133 of r²SCAN+rVV10's barriers to 0.008 eV on average (1% of their mean size), and 159 reaction energies to 0.012 eV (1%). A finer k-mesh moved such values by under 0.01 eV on average (under 1%), and by 0.17 eV at most.", "Energies are electronic ones, extrapolated to no smearing, with no zero-point, thermal or entropy terms and no spin–orbit coupling. They hold for this slab and coverage, and the slab's size wasn't varied for this case."], "doubts": ["Some of these results are doubtful; see the notes after them."], "reacting_bonds": {"site_and_mechanism": "the In adatom takes a top Si atom's place, and pushes it out onto the surface"}, "outcome": "8 saddles were found on the path.", "values": [{"quantity": "barrier", "definition": "The energy of saddle 6 less that of the surface before the step. It's the path's largest rise from a minimum to a later saddle. In rev-vdW-DF2 and RPBE, another of the path's saddles or minima gives a larger value, which is the one given.", "eV": {"r²SCAN+rVV10": 1.82, "HSE06-D3(BJ)": 1.9, "rev-vdW-DF2": 1.52, "RPBE": 1.56}, "agreement": "The slab's 3 methods with dispersion span 0.38 eV, or 21% of r²SCAN+rVV10's value.", "zero_point_term_to_add_eV": {"r²SCAN+rVV10": -0.04}}, {"quantity": "reverse barrier", "definition": "The energy of saddle 6 less that of the path's end. It's the largest such rise on the way back from the path's end. In rev-vdW-DF2 and RPBE, another of the path's saddles or minima gives a larger value, which is the one given.", "eV": {"r²SCAN+rVV10": 0.65, "HSE06-D3(BJ)": 0.48, "rev-vdW-DF2": 0.45, "RPBE": 0.46}, "agreement": "The slab's 3 methods with dispersion span 0.20 eV, or 31% of r²SCAN+rVV10's value.", "zero_point_term_to_add_eV": {"r²SCAN+rVV10": -0.03}}, {"quantity": "reaction energy", "definition": "The energy of the path's end less that of the surface before the step. It's negative where the step releases energy. The product is the minimum in which this path ends, and may not be the lowest.", "eV": {"r²SCAN+rVV10": 1.17, "HSE06-D3(BJ)": 1.41, "rev-vdW-DF2": 1.07, "RPBE": 1.1}, "agreement": "The slab's 3 methods with dispersion agree on the sign, and span 0.34 eV, or 29% of r²SCAN+rVV10's value. RPBE, without dispersion, has the same sign as r²SCAN+rVV10.", "zero_point_term_to_add_eV": {"r²SCAN+rVV10": -0.01}}, {"quantity": "reaction energy to the lowest product found", "definition": "The same equation's energy, to the lowest product found, which DFT relaxed from a like state that this or another case had reached on the same face. This case's series take this value. In it Si11 is bonded to Si3, Si7 and Si19; In145 is bonded to Si23, Si27 and Si12.", "eV": {"r²SCAN+rVV10": 0.83, "HSE06-D3(BJ)": 0.97, "rev-vdW-DF2": 0.96, "RPBE": 1.03}, "agreement": "The slab's 3 methods with dispersion agree on the sign, and span 0.14 eV, or 17% of r²SCAN+rVV10's value. RPBE, without dispersion, has the same sign as r²SCAN+rVV10."}], "rate_constants": {"about": "log₁₀ of rates in s⁻¹ over one saddle at one site, by harmonic transition-state theory. Each takes its method's energies, and r²SCAN+rVV10's quantum vibrations of the atoms that the zero-point terms cover, with those under 50 cm⁻¹ raised to that. The spread is that of the methods with dispersion. It isn't the whole error, since tunnelling, other paths, anharmonic motion and the other atoms' entropy are left out. None is given where a barrier is too low for the theory, or from a molecule that the method binds by under 3kT. They haven't been checked against measurements, and aren't rates of growth or etching.", "tables": [{"of": "From the surface before the step over saddle 6. In rev-vdW-DF2 and RPBE another saddle or minimum gives a larger rise, so there the step is probably slower. ", "rates": [{"celsius": 400, "log10_per_second": {"r²SCAN+rVV10": -0.2, "HSE06-D3(BJ)": -0.7, "rev-vdW-DF2": 2.4, "RPBE": 2.9}, "spread_in_decades": 3.1}, {"celsius": 600, "log10_per_second": {"r²SCAN+rVV10": 2.9, "HSE06-D3(BJ)": 2.5, "rev-vdW-DF2": 4.9, "RPBE": 5.3}, "spread_in_decades": 2.4}, {"celsius": 800, "log10_per_second": {"r²SCAN+rVV10": 4.9, "HSE06-D3(BJ)": 4.5, "rev-vdW-DF2": 6.5, "RPBE": 6.8}, "spread_in_decades": 2.0}, {"celsius": 1000, "log10_per_second": {"r²SCAN+rVV10": 6.2, "HSE06-D3(BJ)": 5.9, "rev-vdW-DF2": 7.6, "RPBE": 7.8}, "spread_in_decades": 1.7}]}, {"of": "Backwards from the path's end over saddle 6. In rev-vdW-DF2 and RPBE another saddle or minimum gives a larger rise, so there the step is probably slower. ", "rates": [{"celsius": 400, "log10_per_second": {"r²SCAN+rVV10": 8.6, "HSE06-D3(BJ)": 9.9, "rev-vdW-DF2": 10.4, "RPBE": 11.2}, "spread_in_decades": 1.8}, {"celsius": 600, "log10_per_second": {"r²SCAN+rVV10": 9.7, "HSE06-D3(BJ)": 10.7, "rev-vdW-DF2": 11.1, "RPBE": 11.7}, "spread_in_decades": 1.4}, {"celsius": 800, "log10_per_second": {"r²SCAN+rVV10": 10.4, "HSE06-D3(BJ)": 11.3, "rev-vdW-DF2": 11.6, "RPBE": 12.0}, "spread_in_decades": 1.2}, {"celsius": 1000, "log10_per_second": {"r²SCAN+rVV10": 10.9, "HSE06-D3(BJ)": 11.6, "rev-vdW-DF2": 11.9, "RPBE": 12.3}, "spread_in_decades": 1.0}]}]}, "notes": ["Where two minima follow each other on the path, the saddle between them wasn't located. They can differ in conformation or in bonding.", "HSE06-D3(BJ)'s values are less sure, since the program warned of the surface before the step, saddle 1, saddle 2, saddle 3, saddle 4, saddle 5, saddle 6, saddle 7, saddle 8 and the path's end (dispersion reference change)."], "states": {"about": "All of these are r²SCAN+rVV10's, unless a key names another method. An atom's number is its place in the cell, and a bonded neighbour is any atom within about 1.3 times the sum of the covalent radii, which at a saddle can be a mere contact. Energies count from the surface before the step, with any arriving gas far away. An imaginary wavenumber is from DFT's curvature along a direction that the optimiser's model gave, so its size is a lower limit. Bader's charges are left out where their basins were doubtful, and on a slab with covalent bonds between like atoms, where their signs can mislead. Löwdin's are on another scale, and are too positive by the electrons that their orbitals miss, as their mean shows. Atoms' moments are Hirshfeld's. A slab's gap and edges are those of the whole thin slab at its k-points, surface states and underside included, so they aren't the material's own. Those points omit Γ, so they can overstate even the slab's gap, and serve only to compare states. The dipole is the whole cell's, and is positive where its positive end is on top.", "in_order": [{"state": "the surface before the step", "is": "a minimum", "energy_eV": 0.0, "bonded_neighbours_Å": {"Si15": "Si31 2.34, Si27 2.34, Si16 2.44, In145 2.72", "In145": "Si14 2.69, Si15 2.72"}, "loewdin_charges_e": {"Si15": -0.02, "In145": 0.38, "mean of all atoms": 0.04}, "moments_muB": {"cell": 1.0, "Si16": 0.59}, "gap_eV": {"r²SCAN+rVV10": 0.86, "HSE06-D3(BJ)": 1.22}, "band_edges_from_the_vacuum_eV": {"r²SCAN+rVV10": {"highest_filled": -5.18, "lowest_empty": -4.33}, "HSE06-D3(BJ)": {"highest_filled": -5.33, "lowest_empty": -4.11}}, "dipole_e_Å": -0.03}, {"state": "the path's start", "is": "a minimum", "energy_eV": 0.0}, {"state": "saddle 1", "is": "a saddle", "energy_eV": 0.16, "imaginary_wavenumber_per_cm": 166, "bonded_neighbours_Å": {"Si15": "Si27 2.33, Si31 2.34, Si16 2.44, In145 2.71", "In145": "Si14 2.69, Si15 2.71"}, "loewdin_charges_e": {"Si15": -0.02, "In145": 0.39, "mean of all atoms": 0.04}, "moments_muB": {"cell": 1.0, "Si16": 0.58, "Si3": 0.35, "Si4": -0.34}, "gap_eV": {"r²SCAN+rVV10": 0.64, "HSE06-D3(BJ)": 0.93}, "dipole_e_Å": 0.0}, {"state": "intermediate 1", "is": "a minimum", "energy_eV": 0.03}, {"state": "saddle 2", "is": "a saddle", "energy_eV": 1.28, "imaginary_wavenumber_per_cm": 66, "bonded_neighbours_Å": {"Si15": "Si31 2.31, Si16 2.47, Si3 2.62, In145 2.63", "In145": "Si15 2.63, Si14 2.69, Si27 2.86"}, "loewdin_charges_e": {"Si15": 0.05, "In145": 0.28, "mean of all atoms": 0.04}, "moments_muB": {"cell": 1.0, "Si16": 0.57}, "gap_eV": {"r²SCAN+rVV10": 0.62, "HSE06-D3(BJ)": 0.97}, "dipole_e_Å": -0.12, "other_bonds_since_the_reactants": "Si3–Si15 and Si27–In145 formed, and Si15–Si27 parted"}, {"state": "intermediate 2", "is": "a minimum", "energy_eV": 1.27, "other_bonds_since_the_reactants": "Si3–Si15 and Si27–In145 formed, and Si15–Si27 parted"}, {"state": "saddle 3", "is": "a saddle", "energy_eV": 1.35, "imaginary_wavenumber_per_cm": 188, "bonded_neighbours_Å": {"Si15": "Si31 2.35, Si16 2.45, Si3 2.47, In145 2.66", "In145": "Si15 2.66, Si14 2.69, Si27 2.77"}, "loewdin_charges_e": {"Si15": 0.04, "In145": 0.25, "mean of all atoms": 0.04}, "moments_muB": {"cell": 1.0, "Si16": 0.34, "Si4": 0.2}, "gap_eV": {"r²SCAN+rVV10": 0.3, "HSE06-D3(BJ)": 0.49}, "dipole_e_Å": -0.1, "other_bonds_since_the_reactants": "Si3–Si15 and Si27–In145 formed, and Si15–Si27 parted"}, {"state": "intermediate 3", "is": "a minimum", "energy_eV": 1.09, "other_bonds_since_the_reactants": "Si3–Si15, Si16–Si31, Si16–Si47 and Si27–In145 formed, and Si15–Si27 parted"}, {"state": "intermediate 4", "is": "a minimum", "energy_eV": 1.37, "other_bonds_since_the_reactants": "Si3–Si15, Si16–Si31, Si16–Si47, Si27–Si31 and Si27–In145 formed, and Si15–Si27 parted"}, {"state": "saddle 4", "is": "a saddle", "energy_eV": 1.61, "imaginary_wavenumber_per_cm": 23, "bonded_neighbours_Å": {"Si15": "Si31 2.36, Si3 2.39, Si16 2.44, In145 2.83", "In145": "Si15 2.83, Si27 3.00"}, "loewdin_charges_e": {"Si15": -0.06, "In145": 0.26, "mean of all atoms": 0.04}, "moments_muB": {"cell": 1.0, "Si3": 0.15, "Si16": 0.15, "Si4": 0.13}, "gap_eV": {"r²SCAN+rVV10": 0.38, "HSE06-D3(BJ)": 0.57}, "dipole_e_Å": -0.06, "other_bonds_since_the_reactants": "Si3–Si15, Si16–Si31, Si16–Si47, Si27–Si31 and Si27–In145 formed, and Si3–Si31, Si14–In145 and Si15–Si27 parted"}, {"state": "intermediate 5", "is": "a minimum", "energy_eV": 1.5, "other_bonds_since_the_reactants": "Si3–Si15, Si11–In145, Si16–Si31, Si16–Si47, Si27–Si31 and Si27–In145 formed, and Si3–Si31, Si14–In145 and Si15–Si27 parted"}, {"state": "saddle 5", "is": "a saddle", "energy_eV": 1.62, "imaginary_wavenumber_per_cm": 117, "bonded_neighbours_Å": {"Si15": "Si31 2.36, Si3 2.41, Si16 2.45, In145 2.80", "In145": "Si15 2.80, Si11 3.01, Si27 3.11"}, "loewdin_charges_e": {"Si15": -0.06, "In145": 0.28, "mean of all atoms": 0.04}, "moments_muB": {"cell": 1.0, "Si16": 0.32}, "gap_eV": {"r²SCAN+rVV10": 0.38, "HSE06-D3(BJ)": 0.56}, "dipole_e_Å": -0.02, "other_bonds_since_the_reactants": "Si3–Si15, Si11–In145 and Si27–Si31 formed, and Si3–Si31, Si14–In145 and Si15–Si27 parted"}, {"state": "intermediate 6", "is": "a minimum", "energy_eV": 1.55, "other_bonds_since_the_reactants": "Si3–Si15, Si11–In145 and Si27–Si31 formed, and Si3–Si31, Si14–In145 and Si15–Si27 parted"}, {"state": "intermediate 7", "is": "a minimum", "energy_eV": 1.55, "other_bonds_since_the_reactants": "Si3–Si15, Si16–In145 and Si27–Si31 formed, and Si3–Si31, Si14–In145 and Si15–Si27 parted"}, {"state": "saddle 6", "is": "a saddle", "energy_eV": 1.82, "imaginary_wavenumber_per_cm": 96, "bonded_neighbours_Å": {"Si15": "Si3 2.29, Si31 2.34, In145 2.80", "In145": "Si15 2.80, Si16 2.86, Si27 3.18"}, "loewdin_charges_e": {"Si15": 0.0, "In145": 0.11, "mean of all atoms": 0.04}, "moments_muB": {"cell": 1.0, "Si15": 0.36, "Si16": 0.27}, "gap_eV": {"r²SCAN+rVV10": 0.51, "HSE06-D3(BJ)": 0.78}, "dipole_e_Å": -0.15, "other_bonds_since_the_reactants": "Si3–Si15, Si16–In145 and Si27–Si31 formed, and Si3–Si31, Si14–In145, Si15–Si16 and Si15–Si27 parted"}, {"state": "intermediate 8", "is": "a minimum", "energy_eV": 1.3, "other_bonds_since_the_reactants": "Si3–Si15, Si16–In145, Si27–In145 and Si31–In145 formed, and Si14–In145, Si15–Si16 and Si15–Si27 parted"}, {"state": "saddle 7", "is": "a saddle", "energy_eV": 1.35, "imaginary_wavenumber_per_cm": 112, "bonded_neighbours_Å": {"Si15": "Si3 2.34, Si31 2.39, In145 2.56", "In145": "Si15 2.56, Si16 2.63, Si27 2.64, Si31 2.82"}, "loewdin_charges_e": {"Si15": -0.03, "In145": 0.11, "mean of all atoms": 0.04}, "moments_muB": {"cell": 1.0, "Si4": 0.44, "Si16": 0.25}, "gap_eV": {"r²SCAN+rVV10": 0.35, "HSE06-D3(BJ)": 0.64}, "dipole_e_Å": -0.15, "other_bonds_since_the_reactants": "Si3–Si15, Si16–In145, Si27–In145 and Si31–In145 formed, and Si14–In145, Si15–Si16 and Si15–Si27 parted"}, {"state": "intermediate 9", "is": "a minimum", "energy_eV": 1.13, "other_bonds_since_the_reactants": "Si3–Si15, Si16–In145, Si27–In145 and Si31–In145 formed, and Si14–In145, Si15–Si16 and Si15–Si27 parted"}, {"state": "saddle 8", "is": "a saddle", "energy_eV": 1.56, "imaginary_wavenumber_per_cm": 93, "bonded_neighbours_Å": {"Si15": "Si3 2.29, Si31 2.69, Si4 2.91, In145 2.66", "In145": "Si27 2.60, Si16 2.61, Si15 2.66, Si31 2.75, Si32 3.23"}, "loewdin_charges_e": {"Si15": 0.14, "In145": 0.16, "mean of all atoms": 0.04}, "moments_muB": {"cell": 1.0, "Si4": 0.41}, "gap_eV": {"r²SCAN+rVV10": 0.48, "HSE06-D3(BJ)": 0.78}, "dipole_e_Å": -0.16, "other_bonds_since_the_reactants": "Si3–Si15, Si4–Si15, Si16–In145, Si27–In145, Si31–In145 and Si32–In145 formed, and Si14–In145, Si15–Si16 and Si15–Si27 parted"}, {"state": "the path's end", "is": "a minimum", "energy_eV": 1.17, "bonded_neighbours_Å": {"Si15": "Si3 2.30, Si4 2.32, In145 2.86", "In145": "Si16 2.62, Si31 2.67, Si27 2.71, Si15 2.86, Si32 3.10"}, "loewdin_charges_e": {"Si15": 0.08, "In145": 0.17, "mean of all atoms": 0.04}, "moments_muB": {"cell": 1.0, "Si3": 0.12}, "gap_eV": {"r²SCAN+rVV10": 0.22, "HSE06-D3(BJ)": 0.45}, "dipole_e_Å": -0.19, "other_bonds_since_the_reactants": "Si3–Si15, Si4–Si15, Si16–In145, Si27–In145, Si31–In145 and Si32–In145 formed, and Si14–In145, Si15–Si16, Si15–Si27 and Si15–Si31 parted"}]}, "structures": {"about": "Positions in Å of the reacting groups and the atoms that hold them, with the vacuum along +z. The slab is periodic in its plane, so two bonded atoms may be printed a cell apart. The minima and saddles are r²SCAN+rVV10's.", "the path's start": "Si3 8.48 14.94 14.72; Si4 10.67 14.91 15.51; Si11 8.48 7.42 14.72; Si14 3.03 11.18 15.00; Si15 7.99 11.18 15.23; Si16 10.44 11.18 15.20; Si27 7.53 9.35 13.85; Si31 7.53 13.02 13.86; Si32 11.06 13.11 14.02; In145 5.45 11.18 16.20", "saddle 1": "Si3 8.23 14.93 14.91; Si4 10.50 14.92 15.21; Si11 8.48 7.41 14.71; Si14 3.03 11.18 15.01; Si15 7.97 11.15 15.24; Si16 10.41 11.14 15.22; Si27 7.53 9.33 13.84; Si31 7.52 13.00 13.88; Si32 11.08 13.02 14.00; In145 5.44 11.17 16.21", "saddle 2": "Si3 8.07 14.75 15.39; Si4 10.24 14.96 14.62; Si11 8.36 7.43 14.74; Si14 3.21 11.14 15.03; Si15 8.12 12.16 15.72; Si16 10.42 11.37 15.29; Si27 7.38 9.40 14.04; Si31 7.61 13.12 13.69; Si32 11.20 13.03 13.88; In145 5.78 10.97 15.83", "saddle 3": "Si3 8.17 14.76 15.27; Si4 10.39 15.00 14.70; Si11 8.34 7.42 14.73; Si14 3.28 11.14 15.07; Si15 8.13 12.38 15.92; Si16 10.23 11.43 15.07; Si27 7.34 9.36 14.00; Si31 7.62 13.06 13.72; Si32 11.28 13.08 13.88; In145 5.89 10.98 15.72", "saddle 4": "Si3 8.72 14.67 15.02; Si4 10.96 15.14 15.52; Si11 8.33 7.67 14.72; Si14 2.73 11.15 14.71; Si15 8.28 12.59 16.11; Si16 10.11 11.58 14.86; Si27 7.44 9.63 13.67; Si31 7.63 12.14 13.89; Si32 11.22 13.37 14.00; In145 7.05 10.09 16.61", "saddle 5": "Si3 8.75 14.68 15.07; Si4 10.99 15.09 15.52; Si11 8.33 7.74 14.78; Si14 2.72 11.16 14.71; Si15 8.32 12.54 16.08; Si16 10.27 11.50 15.03; Si27 7.45 9.66 13.63; Si31 7.62 12.14 13.86; Si32 11.19 13.32 13.97; In145 7.61 9.91 16.73", "saddle 6": "Si3 8.46 14.86 15.09; Si4 10.75 15.04 15.45; Si11 8.41 7.71 14.67; Si14 2.73 11.17 14.72; Si15 7.50 13.06 16.13; Si16 10.49 11.30 15.19; Si27 7.50 9.73 13.80; Si31 7.52 12.33 13.91; Si32 11.16 13.19 14.07; In145 8.27 10.45 16.80", "saddle 7": "Si3 8.06 14.92 15.26; Si4 10.41 14.88 15.03; Si11 8.46 7.45 14.69; Si14 2.76 11.20 14.70; Si15 6.63 13.28 16.12; Si16 10.72 11.12 15.10; Si27 7.50 9.43 14.05; Si31 7.38 13.13 13.86; Si32 11.24 13.02 13.96; In145 8.19 11.27 15.81", "saddle 8": "Si3 8.02 15.11 14.77; Si4 10.34 14.69 15.09; Si11 8.52 7.47 14.70; Si14 2.73 11.19 14.72; Si15 8.03 13.56 16.45; Si16 11.35 11.06 15.57; Si27 7.54 9.41 14.00; Si31 7.53 13.09 13.85; Si32 11.17 12.80 14.00; In145 8.75 11.21 15.43", "the path's end": "Si3 7.91 14.98 15.01; Si4 10.49 14.73 15.17; Si11 8.56 7.50 14.72; Si14 2.73 11.18 14.71; Si15 9.00 13.97 16.77; Si16 11.39 11.09 15.57; Si27 7.60 9.47 14.01; Si31 7.41 13.10 13.84; Si32 11.16 12.84 13.98; In145 8.79 11.46 15.43"}, "notes_on_the_results": {"doubts": ["The program warned of the lowest product in HSE06-D3(BJ) (dispersion reference change)."]}, "run_times": ["relaxations with the learned potential PET-MAD and D3(BJ), 5 runs (145 atoms): 55 to 318 s each on 8 vCPUs (AMD EPYC, Intel Xeon).", "r²SCAN+rVV10 relaxation in our DFT code, with the learned potential PET-MAD choosing the steps, 9 runs (145 atoms): 221 to 782 s each on 16 vCPUs (AMD EPYC).", "r²SCAN+rVV10 single point in our DFT code, with a search for lower electronic states, 28 runs (145 atoms): 140 to 647 s each on 16 vCPUs (AMD EPYC, Intel Xeon).", "search for the step's paths with the learned potential PET-MAD and D3(BJ) (145 atoms): 3,298 s on 16 vCPUs (Intel Xeon).", "r²SCAN+rVV10 search for saddles and their ends in our DFT code, with the learned potential PET-MAD choosing the steps (145 atoms): 31,678 s on 16 vCPUs (AMD EPYC).", "rev-vdW-DF2 single point in our DFT code, with a search for lower electronic states, 2 runs (145 atoms): 83 to 137 s each on 16 vCPUs (AMD EPYC).", "RPBE single point in our DFT code, with a search for lower electronic states, 2 runs (145 atoms): 99 to 294 s each on 16 vCPUs (AMD EPYC, Intel Xeon).", "HSE06-D3(BJ) single point in our DFT code, with a search for lower electronic states (145 atoms): 23 s on one H100.", "HSE06-D3(BJ) single point in our DFT code, with a search for lower electronic states (145 atoms): 19 s on one H200.", "rev-vdW-DF2 single points on 9 structures in our DFT code, with a search for lower electronic states (145 atoms): 1,362 s on 16 vCPUs (AMD EPYC).", "RPBE single points on 9 structures in our DFT code, with a search for lower electronic states (145 atoms): 2,010 s on 16 vCPUs (Intel Xeon).", "HSE06-D3(BJ) single points on 9 structures in our DFT code, with a search for lower electronic states (145 atoms): 200 s on one H200.", "r²SCAN+rVV10 force constants by finite differences in our DFT code, 10 runs (145 atoms): 1,031 to 1,693 s each on 16 vCPUs (AMD EPYC, Intel Xeon)."]}